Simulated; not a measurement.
{"formula": "V4C2AsS", "space_group": "P-6m2", "property": "magnetic ground state among collinear orders", "method": {"name": "r²SCAN", "program": "dft", "known_error": "On metals of V to Ni other than oxides and halides in our tests, it told rightly whether a magnet has a net moment or is an antiferromagnet in 82 of 96, made strong magnets' net moments 14% too large on average, and gave moments to 13 of 22 that have no magnetic order. Its competing phases and elements may have used any of our builds. Put on one zero, their energies agreed within 0.13 meV per atom in nine of ten, but about one magnetic run in fifty ended in another state."}, "structure": {"cell": {"a": 3.112, "c": 10.948}, "sites": [["V", "2g", 0, 0, 0.3502], ["V", "2h", "1/3", "2/3", 0.1649], ["C", "2i", "2/3", "1/3", 0.2562], ["As", "1a", 0, 0, 0], ["S", "1d", "1/3", "2/3", 0.5]], "relaxed_in": "r²SCAN", "starting_structure": "a calculated one from the Open Quantum Materials Database"}, "values": {"magnetic_order": "none", "kind_of_order_is_decided_in_this_method": true, "net_moment_μB_per_formula_unit": 0.0}, "ground_state": {"method": "r²SCAN", "program": "dft", "energy_above_hull_meV_per_atom": 64}, "notes_on_the_results": {"notes": ["No lower state came from starting with parallel or opposed spins. The first, coarse run had moments, which died in the relaxation."]}}